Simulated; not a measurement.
{"formula": "Rb3Li3Sb2", "space_group": "R-3m", "property": "spin–orbit splittings at the band edges", "method": {"name": "r²SCAN with spin–orbit coupling", "program": "dft", "known_error": "In our tests on 11 semiconductors with no atom heavier than tellurium, r²SCAN's split-off energies were typically 5% under the measured ones (in Carrier and Wei, arXiv:cond-mat/0403409), while its gaps are usually too narrow, and its spin splittings have had only one test against measurement (Sakano et al., arXiv:1205.3005)."}, "notes": ["The bands, and so the gap, were made self-consistent with spin–orbit coupling, with no atom moved.", "The crystal has an inversion, which with time reversal keeps every level twofold, so no band's spins are split.", "Coordinates of k are in the reciprocal axes of the conventional cell.", "The remaining notes are on the crystal's structure and ground state.", "The gap in r²SCAN+rVV10 is typically 20 to 30% too narrow, by our tests."], "structure": {"cell": {"a": 6.43, "c": 23.896}, "sites": [["Rb", "3a", 0, 0, 0], ["Rb", "6c", 0, 0, 0.4002], ["Li", "9d", 0.5, 0, 0.5], ["Sb", "6c", 0, 0, 0.2473]], "relaxed_in": "r²SCAN+rVV10", "starting_structure": "a calculated one, made by putting other elements into a structure from the Materials Project or the Crystallography Open Database and relaxing it with the learned potential PET-OMat"}, "values": {"r²SCAN_gap_without_the_coupling_eV": 1.51, "r²SCAN_gap_with_the_coupling_eV": 1.46, "valence_top_at": "near k = (0.08, 0.46, 1)", "conduction_bottom_at": "Γ", "valence_spin_splitting_meV": 0, "valence_spin_splitting_coefficient_α_eV_Å": 0, "conduction_spin_splitting_meV": 0, "conduction_spin_splitting_coefficient_α_eV_Å": 0}, "ground_state": {"method": "r²SCAN+rVV10", "program": "dft", "energy_above_hull_meV_per_atom": 42, "magnetic_order": "none"}, "notes_on_the_results": {"notes": ["Without the coupling, neither edge is a threefold level that lies clear of the other bands, so no split-off energy is given."]}, "run_times": {"this_property": ["r²SCAN single point, 2 runs (8 atoms): 8 s (36 k-points) and 13 s (196 k-points) on 4 vCPUs (Intel Xeon).", "r²SCAN single point with band energies, 3 runs (8 atoms, 36 k-points): from 5 s (bands at 16 k-points) to 17 s (bands at 40 k-points) on 4 vCPUs (Intel Xeon), summing to 27 s.", "r²SCAN+SOC single point with band energies (8 atoms, 36 k-points, with a search for the band edges over many further k-points): 11 s on 16 vCPUs (Intel Xeon).", "Together these used 6.1 vCPU-minutes."]}}